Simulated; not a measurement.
{"formula": "TiO2", "space_group": "Pbca", "property": "pair of antisites", "of": {"defect": "O and Ti on each other's sites", "ends_as": "another defect, in which an exchanged atom lies far from the site that it was given", "charge": 0}, "method": {"name": "r²SCAN supercell, relaxed in a fixed cell", "program": "dft", "known_error": "It wasn't checked against measurement; in seven tests a larger cell changed it by up to 0.34 eV, and may change it by more where the two atoms aren't neighbours or leave their sites."}, "notes": ["Two nearby atoms of unlike elements, from among O and Ti, were exchanged in a supercell of 96 atoms that repeats every 10.7 Å, and all atoms were relaxed in the fixed cell.", "Only the neutral defect was calculated, though in a crystal with a gap a charged one may cost less.", "An element's sites are numbered in the order in which the structure lists them.", "The remaining notes are on the crystal's structure and ground state.", "The gap in r²SCAN is typically 20 to 30% too narrow, by our tests."], "caution": "Some of these results are doubtful; see the notes after them.", "values": {"energy_to_exchange_two_nearby_atoms_eV": 11.12}, "structure": {"cell": {"a": 5.135, "b": 9.189, "c": 5.454}, "sites": [["Ti", "8c", 0.1382, 0.129, 0.0944], ["O", "8c", 0.0353, 0.7302, 0.11], ["O", "8c", 0.1829, 0.5103, 0.3511]], "relaxed_in": "r²SCAN", "starting_structure": "a measured one from the Crystallography Open Database"}, "ground_state": {"method": "r²SCAN", "program": "dft", "energy_above_hull_meV_per_atom": 0, "magnetic_order": "none"}, "notes_on_the_results": {"notes": ["The cheapest pair that stays exchanged is O2–Ti (3.61 Å), whose exchange takes 11.12 eV.", "The exchanged Ti ends 1.6 Å and the exchanged O ends 1.2 Å from the site that it was given, so the energy is that of what the swap turns into, and not of a plain pair of antisites. The distances that shorten by 0.4 Å or more, to under 3.6 Å, are 1 O–Ti from 3.23 to 1.89 Å, 2 O–Ti from 3.52 to 1.96 Å, 2 O–Ti from 2.81 to 1.96 Å, 1 O–Ti from 2.53 to 1.98 Å, 1 Ti–Ti from 3.92 to 2.84 Å, 1 Ti–Ti from 3.78 to 2.87 Å and 21 more, which may include new bonds. Besides, 3 O and 1 Ti move by 1.1 to 1.6 Å.", "The crystal's gap in r²SCAN is 2.74 eV, and the swap leaves 2.0 electrons in it, about 0.9 eV above the valence band, and 2.0 electrons in it, about 2.1 eV above the valence band. Further filled levels lie up to about 0.1 eV above the valence band.", "A learned potential (PET-OMat) finds that O2–Ti (3.61 Å) goes back, so DFT started that pair from the undistorted crystal. Also relaxed: O1–Ti (3.39 Å), 4.41 eV higher. O2–Ti (1.86 Å), O1–Ti (2.06 Å), O1–Ti (1.92 Å), O2–Ti (2.00 Å), O2–Ti (3.66 Å), O2–Ti (3.78 Å), O2–Ti (3.92 Å), O2–Ti (4.03 Å), O2–Ti (3.69 Å), O1–Ti (3.52 Å), O1–Ti (3.70 Å) and O1–Ti (3.58 Å) don't count, since on relaxing one of the two atoms goes back to its own site, or to another site of its element, or a like atom takes the site that it left. The relaxation kept any symmetry that the pair has, which may be all that stops its atoms from going back."]}, "run_times": {"this_property": ["The learned potential PET-OMat, relaxations of a supercell with an antisite pair, 2 runs (96 atoms): 92 s (4 defect positions) and 2.8 min (10 defect positions) on 16 vCPUs (AMD EPYC).", "r²SCAN relaxation in a fixed cell, 16 runs (96 atoms, 9 k-points): from 40 s (6 steps) to 6.2 min (29 steps) on 16 vCPUs (AMD EPYC), summing to 46 min.", "r²SCAN single point, 29 runs (96 atoms): from 43 s to 3.3 min (both of those: 9 k-points, spin-polarised) on 16 vCPUs (AMD EPYC), summing to 36 min.", "r²SCAN single point, 2 runs (24 atoms): 6 s (36 k-points) and 10 s (64 k-points) on 4 vCPUs (AMD EPYC).", "Together these used 23 vCPU-hours.", "Its runs, timed or not, include those on the perfect crystal."]}}